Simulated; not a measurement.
{"formula": "Zn3MnS4", "space_group": "P3m1", "property": "spontaneous polarisation and its reversal", "method": {"name": "r²SCAN, by the Berry phase along a path from a relaxed non-polar structure, at 0 K", "program": "The DFT code, with our own scripts for that structure, the path, the branch and the barrier", "known_error": "The error of these figures isn't known, since our tests against measurement counted no such run."}, "notes": ["Of six far references that were found, DFT was given only the two that a learned potential, PET-OMat, chose after relaxing each itself. No value here is the potential's.", "References were sought only in the cell of the crystal's magnetic order. An antipolar order that needs a larger cell wasn't tried, and could lie far lower, even below the crystal.", "The search can miss a real ferroelectric, as in our tests it did NaNO₂, which reverses by turning its groups.", "The remaining notes are on the crystal's structure and ground state.", "r²SCAN can choose the wrong magnetic order, or give one to a crystal that really has none."], "caution": "Some of these results are doubtful; see the notes after them.", "values": {"spontaneous_polarisation_μC_per_cm2": null, "switching_barrier_upper_bound_meV_per_atom": null, "polar_well_depth_upper_bound_meV_per_atom": null, "ideal_switching_field_upper_bound_MV_per_cm": null}, "structure": {"cell": {"a": 3.825, "c": 12.655}, "sites": [["Zn", "1a", 0, 0, 0], ["Zn", "1a", 0, 0, 0.4919], ["Zn", "1b", "1/3", "2/3", 0.2459], ["Mn", "1b", "1/3", "2/3", 0.745], ["S", "1a", 0, 0, 0.307], ["S", "1a", 0, 0, 0.8152], ["S", "1b", "1/3", "2/3", 0.0609], ["S", "1b", "1/3", "2/3", 0.5542]], "relaxed_in": "r²SCAN", "starting_structure": "a calculated one from the Materials Project"}, "ground_state": {"method": "r²SCAN", "program": "dft", "energy_above_hull_meV_per_atom": 10, "magnetic_order": "antiferromagnetic"}, "notes_on_the_results": {"notes": ["Those differ slightly, which adds to the error of any difference between the runs, and can by itself fail a check.", "This run failed a check, so its figures are only in these notes, as calculated, and aren't given as values. The route that was found is so long and so high that it says little of the crystal's own polarisation.", "The polarisation came out as 63.8 μC/cm², along +c. The polarisation is the change from the reference, a non-polar structure halfway to the reversed crystal, on the one branch that the Berry phase follows over 11 points of a path from there to the crystal, which are interpolated and not relaxed. It is the charge that this route carries, and one that moves other atoms, or turns whole molecules, can give another size or the opposite sign.", "Relaxed with its symmetry held, the reference has space group P-1, and came out 182 meV per atom above the crystal.", "With its own axes and origin, it has a = 3.693 Å, b = 6.674 Å, c = 11.836 Å, alpha = 83.72°, beta = 88.06° and gamma = 83.42°, with Zn at 1a (0, 0, 0), Zn at 1e (0.5, 0.5, 0), Zn at 2i (0.0275, 0.3027, 0.7519), Zn at 2i (0.4709, 0.1993, 0.2476), Mn at 2i (0.2462, 0.7545, 0.5013), S at 2i (0.0253, 0.7581, 0.8768), S at 2i (0.2169, 0.425, 0.3773), S at 2i (0.2845, 0.0743, 0.6231) and S at 2i (0.4761, 0.7417, 0.1237).", "From the reference to the crystal, the crystal's sites move along the polarisation by Zn1 +0.80, Zn2 +0.76, Zn3 +0.78, Mn +0.77, S1 −0.01, S2 +0.10, S3 0.00 and S4 −0.09 Å, measured from the mean of the S atoms. The largest shift in any direction is 1.47 Å, of Zn.", "Barrier to reversal: at most 271 meV per atom, at 53% of the way from the crystal to the reference. The points between the two are interpolated and not relaxed, so the hump may be far smaller or absent on a better path, and another route could be easier. Without the hump, the barrier would be the reference's own height.", "Ideal switching field: at most 130 MV/cm, from the path's steepest slope of the energy against the polarisation, with the whole crystal turning over at once. Real crystals switch at far lower fields, by moving the walls between domains, if they don't break down first.", "The path has a gap at every point that was calculated, and the reference's is 1.78 eV.", "Another reference, in space group P2/m, lies 38.4 meV per atom above the crystal, so the polar well is at most that deep. Its unrelaxed path's barrier is 750 meV per atom. It gives the same polarisation.", "The search found only far references, which take a large shear, or a shift of over 1.2 Å for some atom or 0.56 Å as a root mean square. A real crystal may well not switch by so long a route.", "The remaining notes are on the crystal's structure and ground state.", "A non-collinear magnetic order, of which none was calculated, is likely to be lower.", "In its magnetic order, a distortion shifts atoms by up to 0.03 Å, which is averaged out in the structure that is given.", "Without a U, the gap in r²SCAN of a compound with moments on an open d shell can be several times too narrow."]}, "run_times": {"this_property": ["The learned potential PET-OMat, screening of polarisation-switching paths (32 atoms, 6 paths): 48 s on 4 vCPUs (AMD EPYC).", "r²SCAN relaxation, 5 runs (32 atoms, spin-polarised): from 20 s (18 k-points, 2 steps) to 62 s (18 k-points, 15 steps) on 16 vCPUs, summing to 3.3 min.", "r²SCAN single point (32 atoms, 80 k-points, spin-polarised): 38 s on 16 vCPUs (AMD EPYC).", "r²SCAN single point with band energies, 6 runs (32 atoms, spin-polarised): from 34 s (60 k-points, bands at 7 k-points) to 1.7 min (60 k-points, bands at 94 k-points) on 16 vCPUs (AMD EPYC), summing to 6.2 min.", "r²SCAN single point with Berry-phase polarisation (32 atoms, 4×4×4 k-mesh, spin-polarised): 5.4 min on 16 vCPUs (AMD EPYC).", "r²SCAN single point with Berry-phase polarisation, 20 runs (32 atoms, 4×4×4 k-mesh, spin-polarised): 40 to 64 s each on 16 vCPUs (AMD EPYC), summing to 18 min.", "Together these used 8.9 vCPU-hours."]}}